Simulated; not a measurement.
{"formula": "RbEuMnO3", "space_group": "Cmcm", "property": "orbital make-up of the electronic states", "method": {"name": "r²SCAN+U (U = 1.7 eV on Mn), with Löwdin's projections of the states", "program": "our DFT code", "known_error": "In our tests on eleven compounds of Cr to Ni, VASP's U, which acts on other orbitals than our DFT code's, gave the d states 1 to 9 points more of the valence edge, in one made the lowest empty state another band's, and moved the d states' centre up by up to 0.4 eV and the anion's p down by up to 0.6 in the five where those were compared, while another choice of orbitals often changes a share by 10 to 60% of itself."}, "notes": ["Our DFT code projects the states on free atoms' orbitals, made orthogonal by Löwdin's method, and our own script averages over energy, so counts and shares are approximate.", "A shell's centre is the mean energy of the middle 80% of its filled states, over all its element's atoms, and its marks are the means around their 10% and 90% points. Its count includes its share of the bonds, so a formally empty shell has one too.", "What a shell has below the lowest energy that is counted, as in the 2s bands of N, O and F, is left out, so its count can be short.", "Energies are from the valence-band top, and states are counted down to −12 eV, or −17 for Rb 4p. A shell may have gaps between its marks, so its centre is a mean and needn't be a level. Weight in a distant band can pull a mark far out, and the centre too.", "The U lowers the filled states of the shell that it acts on and raises the empty ones, so these figures depend on its size.", "The shares of the highest filled and the lowest empty state are means over any states that are degenerate with them. Those within 0.3 eV can differ, since a flatter band nearby can outweigh that state.", "The rest of the states lies in shells that aren't named, such as most elements' outer s, or in no orbital, as between the atoms. Most metals' empty p shells aren't projected on, so their neighbours' counts and shares take in part of that weight.", "The d shell of Eu is wide enough to take in part of the neighbours' states, so its weight in the filled states can be too high.", "These states are calculated without spin–orbit coupling, which would split Eu 4f and Rb 4p.", "The remaining notes are on the crystal's structure and ground state.", "r²SCAN puts Eu's filled 4f levels too high, which narrows the gap of a compound of divalent Eu or closes it, and its volume can be 5% too small. It also binds trivalent Eu too weakly, by about 0.6 eV for each Eu atom beyond its usual error, in our test against measurement.", "Beside the open 4f shell of trivalent Ce, Eu or Yb, the gap in r²SCAN+U usually opens at the 4f levels, and was 4 to 8 times too narrow in our tests on five oxides.", "r²SCAN+U can choose the wrong magnetic order, or give one to a crystal that really has none."], "caution": "The crystal's structure or ground state is in some doubt; see the notes after the results.", "structure": {"cell": {"a": 3.639, "b": 12.653, "c": 9.644}, "sites": [["Rb", "4c", 0, 0.2759, 0.25], ["Eu", "4a", 0, 0, 0], ["Mn", "4c", 0, 0.5488, 0.25], ["O", "4c", 0, 0.9665, 0.25], ["O", "8f", 0, 0.3931, 0.5634]], "relaxed_in": "r²SCAN+U (U = 1.7 eV on Mn)", "starting_structure": "a calculated one from the Open Quantum Materials Database"}, "values": {"filled_shells": {"Rb 4p": {"electrons_per_atom": 5.9, "centre_eV": -11.55, "lower_mark_eV": -11.9, "upper_mark_eV": -11.4}, "Eu 5d": {"electrons_per_atom": 1.2, "centre_eV": -3.59, "lower_mark_eV": -5.0, "upper_mark_eV": -1.9}, "Eu 4f": {"electrons_per_atom": 6.4, "centre_eV": -1.02, "lower_mark_eV": -2.0, "upper_mark_eV": -0.4}, "Mn 3d": {"electrons_per_atom": 5.2, "centre_eV": -3.27, "lower_mark_eV": -4.9, "upper_mark_eV": -0.8}, "O 2p": {"electrons_per_atom": 5.0, "centre_eV": -3.12, "lower_mark_eV": -4.7, "upper_mark_eV": -1.3}}, "shares_within_0.3_eV_of_the_valence_band_top_percent": {"O 2p": 36, "Mn 3d": 31, "Eu 4f": 27, "Eu 5d": 1, "the rest": 5}, "shares_within_0.3_eV_of_the_conduction_band_bottom_percent": {"Eu 4f": 69, "O 2p": 21, "Mn 3d": 7, "the rest": 3}, "shares_of_the_highest_filled_state_percent": {"O 2p": 49, "Mn 3d": 44, "Eu 5d": 1, "the rest": 6}, "shares_of_the_lowest_empty_state_percent": {"Eu 4f": 85, "O 2p": 13, "the rest": 2}}, "ground_state": {"method": "r²SCAN+U", "program": "our DFT code", "energy_above_hull_meV_per_atom": 95, "magnetic_order": "antiferromagnetic"}, "notes_on_the_results": {"notes": ["The highest energy at which Rb 4p holds most of the states is −11.24 eV, and the next band begins 5.95 eV above that.", "The remaining notes are on the crystal's structure and ground state.", "Its Eu has a moment of about 6 μB, which marks it as trivalent, or nearly so. The real trivalent ion has no moment in its ground state, since its orbital moment, which is left out here, cancels its spin. r²SCAN+U also puts its one empty majority-spin 4f level at or just above the Fermi level, which closes any real gap or makes it far too narrow.", "In its magnetic order, a distortion strains the crystal by up to 0.3% and shifts atoms by up to 0.02 Å, which is averaged out in the structure that is given.", "The electrons with a U may settle in several states, and this is the lowest that a search found in this cell."]}, "run_times": {"this_property": ["Our DFT code, r²SCAN+U single point with density of states (24 atoms, 60 k-points, 432-point k-mesh for the density of states, spin-polarised): 4.5 min on 16 vCPUs (Intel Xeon)."]}}